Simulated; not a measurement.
{"series": "Ions by the loss of NMe2 from M(NMe2)4, in the gas", "what_changes": "the central atom, M", "about": "These values are gathered from the members' own records, and the series may have further members that aren't given here. A pair of members is compared in the methods that have both. The methods disagree on it if two put it in opposite orders, each by more than any stated margin, and it's otherwise too close to tell if one is within that margin. Signs are counted likewise. A percentage is null where the mean size is within the margin. Agreement between methods doesn't show that they're right.", "quantities": [{"quantity": "the threshold at 0 K of dissociative attachment, with the electron on what is lost, in eV", "methods_and_checks": ["A threshold is the least energy that an electron has to bring for the parts at rest, with no barrier or resonance calculated, and a negative one means that the step gives out energy. Single points in PySCF, in a triple-zeta basis with diffuse functions (quadruple zeta for CCSD(T)), on ωB97X-D3(BJ) structures, with a shared spin–orbit shift and, unless the value is vertical, zero-point energy. A member may never have been made. Each ion has the lowest form that any start reached. Other isomers weren't searched for, and may lie lower. Thresholds of attachment aren't checked against measurements."], "members": [{"member": "e⁻ + Ti(NMe2)4 → Ti(NMe2)3 + NMe2⁻", "ωB97M-V": 2.79, "PBE0-D3(BJ)": 2.86, "r²SCAN-D4": 2.93, "B2GP-PLYP-D3(BJ)": 3.17}, {"member": "e⁻ + Zr(NMe2)4 → Zr(NMe2)3 + NMe2⁻", "ωB97M-V": 3.32, "PBE0-D3(BJ)": 3.24, "r²SCAN-D4": 3.11, "B2GP-PLYP-D3(BJ)": 3.41}, {"member": "e⁻ + Hf(NMe2)4 → Hf(NMe2)3 + NMe2⁻", "ωB97M-V": 3.69, "PBE0-D3(BJ)": 3.55, "r²SCAN-D4": 3.44, "B2GP-PLYP-D3(BJ)": 3.73}, {"member": "e⁻ + V(NMe2)4 → V(NMe2)3 + NMe2⁻", "ωB97M-V": 2.42, "PBE0-D3(BJ)": 2.49, "r²SCAN-D4": 2.63, "B2GP-PLYP-D3(BJ)": 2.88}, {"member": "e⁻ + Nb(NMe2)4 → Nb(NMe2)3 + NMe2⁻", "ωB97M-V": 3.11, "PBE0-D3(BJ)": 3.05, "r²SCAN-D4": 2.93, "B2GP-PLYP-D3(BJ)": 3.24}, {"member": "e⁻ + Ta(NMe2)4 → Ta(NMe2)3 + NMe2⁻", "ωB97M-V": 3.16, "PBE0-D3(BJ)": 3.2, "r²SCAN-D4": 3.05, "B2GP-PLYP-D3(BJ)": 3.16}, {"member": "e⁻ + Mo(NMe2)4 → Mo(NMe2)3 + NMe2⁻", "ωB97M-V": 2.5, "PBE0-D3(BJ)": 2.38, "r²SCAN-D4": 2.33, "B2GP-PLYP-D3(BJ)": 2.69}, {"member": "e⁻ + Si(NMe2)4 → Si(NMe2)3 + NMe2⁻", "ωB97M-V": 3.85, "PBE0-D3(BJ)": 3.59, "r²SCAN-D4": 3.4, "B2GP-PLYP-D3(BJ)": 3.74}, {"member": "e⁻ + Ge(NMe2)4 → Ge(NMe2)3 + NMe2⁻", "ωB97M-V": 2.67, "PBE0-D3(BJ)": 2.5, "r²SCAN-D4": 2.26, "B2GP-PLYP-D3(BJ)": 2.69}, {"member": "e⁻ + Sn(NMe2)4 → Sn(NMe2)3 + NMe2⁻", "ωB97M-V": 1.96, "PBE0-D3(BJ)": 1.77, "r²SCAN-D4": 1.47, "B2GP-PLYP-D3(BJ)": 1.93}], "agreement": {"margin": 0.05, "all methods": {"on_each_member's_sign": {"agree": 10, "disagree": 0}, "on_each_pair's_order": {"agree": 37, "disagree": 4, "too_close_to_tell": 4}}, "PBE0-D3(BJ) against ωB97M-V": {"on_each_member's_sign": {"agree": 10, "disagree": 0}, "on_each_pair's_order": {"agree": 40, "disagree": 1, "too_close_to_tell": 4}, "mean_difference": -0.084, "mean_absolute_difference_as_percent_of_the_mean_size": 4.1, "mean_absolute_difference_in_changes_between_members_as_percent_of_their_mean_size": 19.3}, "r²SCAN-D4 against ωB97M-V": {"on_each_member's_sign": {"agree": 10, "disagree": 0}, "on_each_pair's_order": {"agree": 39, "disagree": 3, "too_close_to_tell": 3}, "mean_difference": -0.192, "mean_absolute_difference_as_percent_of_the_mean_size": 8.9, "mean_absolute_difference_in_changes_between_members_as_percent_of_their_mean_size": 38.4}, "B2GP-PLYP-D3(BJ) against ωB97M-V": {"on_each_member's_sign": {"agree": 10, "disagree": 0}, "on_each_pair's_order": {"agree": 39, "disagree": 2, "too_close_to_tell": 4}, "mean_difference": 0.117, "mean_absolute_difference_as_percent_of_the_mean_size": 4.9, "mean_absolute_difference_in_changes_between_members_as_percent_of_their_mean_size": 29.3}}}, {"quantity": "the threshold at 0 K of dissociative ionisation, in eV", "methods_and_checks": ["A threshold is the least energy that an electron has to bring for the parts at rest, with no barrier or resonance calculated, and a negative one means that the step gives out energy. Single points in PySCF, in a triple-zeta basis with diffuse functions (quadruple zeta for CCSD(T)), on ωB97X-D3(BJ) structures, with a shared spin–orbit shift and, unless the value is vertical, zero-point energy. A member may never have been made. Each ion has the lowest form that any start reached. Other isomers weren't searched for, and may lie lower. The check that follows covers only the members that are marked as within it. On 16 measured thresholds of dissociative ionisation (of halomethanes, three hydrides and three carbonyls), ωB97M-V is off by a mean of 0.25 eV (2.1%), which passes the limit of 3% that was set beforehand, as do its trends."], "members": [{"member": "e⁻ + Ti(NMe2)4 → Ti(NMe2)3⁺ + NMe2 + 2 e⁻", "ωB97M-V": 9.01, "PBE0-D3(BJ)": 8.86, "r²SCAN-D4": 8.73, "B2GP-PLYP-D3(BJ)": 8.93}, {"member": "e⁻ + Zr(NMe2)4 → Zr(NMe2)3⁺ + NMe2 + 2 e⁻", "ωB97M-V": 8.96, "PBE0-D3(BJ)": 8.78, "r²SCAN-D4": 8.66, "B2GP-PLYP-D3(BJ)": 8.94}, {"member": "e⁻ + Hf(NMe2)4 → Hf(NMe2)3⁺ + NMe2 + 2 e⁻", "ωB97M-V": 9.38, "PBE0-D3(BJ)": 9.19, "r²SCAN-D4": 9.09, "B2GP-PLYP-D3(BJ)": 9.36}, {"member": "e⁻ + V(NMe2)4 → V(NMe2)3⁺ + NMe2 + 2 e⁻", "note": "In the reference determinant of B2GP-PLYP-D3(BJ), V(NMe2)3⁺ is a mixture of spins (⟨S²⟩ is 1.17, against 0.75 for a pure doublet), which makes B2GP-PLYP-D3(BJ) less sure.", "ωB97M-V": 8.94, "PBE0-D3(BJ)": 8.77, "r²SCAN-D4": 8.63, "B2GP-PLYP-D3(BJ)": 9.13}, {"member": "e⁻ + Nb(NMe2)4 → Nb(NMe2)3⁺ + NMe2 + 2 e⁻", "ωB97M-V": 8.69, "PBE0-D3(BJ)": 8.52, "r²SCAN-D4": 8.29, "B2GP-PLYP-D3(BJ)": 8.58}, {"member": "e⁻ + Ta(NMe2)4 → Ta(NMe2)3⁺ + NMe2 + 2 e⁻", "ωB97M-V": 8.61, "PBE0-D3(BJ)": 8.41, "r²SCAN-D4": 8.2, "B2GP-PLYP-D3(BJ)": 8.5}, {"member": "e⁻ + Mo(NMe2)4 → Mo(NMe2)3⁺ + NMe2 + 2 e⁻", "note": "The singlet of Mo(NMe2)3⁺ lies too close to its triplet to be sure of its spin.", "ωB97M-V": 8.72, "PBE0-D3(BJ)": 8.43, "r²SCAN-D4": 8.2, "B2GP-PLYP-D3(BJ)": 8.64}, {"member": "e⁻ + Si(NMe2)4 → Si(NMe2)3⁺ + NMe2 + 2 e⁻", "ωB97M-V": 9.09, "PBE0-D3(BJ)": 8.97, "r²SCAN-D4": 8.82, "B2GP-PLYP-D3(BJ)": 9.0}, {"member": "e⁻ + Ge(NMe2)4 → Ge(NMe2)3⁺ + NMe2 + 2 e⁻", "ωB97M-V": 8.73, "PBE0-D3(BJ)": 8.55, "r²SCAN-D4": 8.43, "B2GP-PLYP-D3(BJ)": 8.67}, {"member": "e⁻ + Sn(NMe2)4 → Sn(NMe2)3⁺ + NMe2 + 2 e⁻", "ωB97M-V": 8.7, "PBE0-D3(BJ)": 8.5, "r²SCAN-D4": 8.39, "B2GP-PLYP-D3(BJ)": 8.62}], "agreement": {"margin": 0.05, "all methods": {"on_each_member's_sign": {"agree": 10, "disagree": 0}, "on_each_pair's_order": {"agree": 34, "disagree": 3, "too_close_to_tell": 8}}, "PBE0-D3(BJ) against ωB97M-V": {"on_each_member's_sign": {"agree": 10, "disagree": 0}, "on_each_pair's_order": {"agree": 36, "disagree": 0, "too_close_to_tell": 9}, "mean_difference": -0.185, "mean_absolute_difference_as_percent_of_the_mean_size": 2.1, "mean_absolute_difference_in_changes_between_members_as_percent_of_their_mean_size": 17.1}, "r²SCAN-D4 against ωB97M-V": {"on_each_member's_sign": {"agree": 10, "disagree": 0}, "on_each_pair's_order": {"agree": 36, "disagree": 0, "too_close_to_tell": 9}, "mean_difference": -0.339, "mean_absolute_difference_as_percent_of_the_mean_size": 3.8, "mean_absolute_difference_in_changes_between_members_as_percent_of_their_mean_size": 30.7}, "B2GP-PLYP-D3(BJ) against ωB97M-V": {"on_each_member's_sign": {"agree": 10, "disagree": 0}, "on_each_pair's_order": {"agree": 35, "disagree": 2, "too_close_to_tell": 8}, "mean_difference": -0.046, "mean_absolute_difference_as_percent_of_the_mean_size": 0.9, "mean_absolute_difference_in_changes_between_members_as_percent_of_their_mean_size": 30.6}}}, {"quantity": "the threshold at 0 K of dissociative attachment, with the electron on what remains, in eV", "methods_and_checks": ["A threshold is the least energy that an electron has to bring for the parts at rest, with no barrier or resonance calculated, and a negative one means that the step gives out energy. Single points in PySCF, in a triple-zeta basis with diffuse functions (quadruple zeta for CCSD(T)), on ωB97X-D3(BJ) structures, with a shared spin–orbit shift and, unless the value is vertical, zero-point energy. A member may never have been made. Each ion has the lowest form that any start reached. Other isomers weren't searched for, and may lie lower. Thresholds of attachment aren't checked against measurements."], "members": [{"member": "e⁻ + Ti(NMe2)4 → Ti(NMe2)3⁻ + NMe2", "note": "The singlet of Ti(NMe2)3⁻ lies too close to its triplet to be sure of its spin.", "ωB97M-V": 3.22, "PBE0-D3(BJ)": 3.18, "r²SCAN-D4": 3.32, "B2GP-PLYP-D3(BJ)": 3.68}, {"member": "e⁻ + Zr(NMe2)4 → Zr(NMe2)3⁻ + NMe2", "ωB97M-V": 3.71, "PBE0-D3(BJ)": 3.56, "r²SCAN-D4": 3.45, "B2GP-PLYP-D3(BJ)": 3.67}, {"member": "e⁻ + Hf(NMe2)4 → Hf(NMe2)3⁻ + NMe2", "ωB97M-V": 4.04, "PBE0-D3(BJ)": 3.85, "r²SCAN-D4": 3.76, "B2GP-PLYP-D3(BJ)": 3.98}, {"member": "e⁻ + V(NMe2)4 → V(NMe2)3⁻ + NMe2", "ωB97M-V": 2.24, "PBE0-D3(BJ)": 2.31, "r²SCAN-D4": 2.64, "B2GP-PLYP-D3(BJ)": 2.87}, {"member": "e⁻ + Nb(NMe2)4 → Nb(NMe2)3⁻ + NMe2", "note": "The doublet of Nb(NMe2)3⁻ lies too close to its quartet to be sure of its spin.", "ωB97M-V": 3.36, "PBE0-D3(BJ)": 3.18, "r²SCAN-D4": 3.1, "B2GP-PLYP-D3(BJ)": 3.57}, {"member": "e⁻ + Ta(NMe2)4 → Ta(NMe2)3⁻ + NMe2", "note": "In the reference determinant of B2GP-PLYP-D3(BJ), Ta(NMe2)3⁻ is a mixture of spins (⟨S²⟩ is 1.46, against 0.75 for a pure doublet), which makes B2GP-PLYP-D3(BJ) less sure. In B2GP-PLYP-D3(BJ), Ta(NMe2)3⁻ slid away from the electronic state that it started in.", "ωB97M-V": 3.77, "PBE0-D3(BJ)": 3.65, "r²SCAN-D4": 3.48, "B2GP-PLYP-D3(BJ)": 4.05}, {"member": "e⁻ + Mo(NMe2)4 → Mo(NMe2)3⁻ + NMe2", "note": "In the reference determinant of B2GP-PLYP-D3(BJ), Mo(NMe2)3⁻ is a mixture of spins (⟨S²⟩ is 2.89, against 2.00 for a pure triplet), which makes B2GP-PLYP-D3(BJ) less sure. In B2GP-PLYP-D3(BJ), Mo(NMe2)3⁻ slid away from the electronic state that it started in.", "ωB97M-V": 2.72, "PBE0-D3(BJ)": 2.64, "r²SCAN-D4": 2.53, "B2GP-PLYP-D3(BJ)": 3.23}, {"member": "e⁻ + Si(NMe2)4 → Si(NMe2)3⁻ + NMe2", "ωB97M-V": 3.18, "PBE0-D3(BJ)": 3.09, "r²SCAN-D4": 2.94, "B2GP-PLYP-D3(BJ)": 3.27}, {"member": "e⁻ + Ge(NMe2)4 → Ge(NMe2)3⁻ + NMe2", "ωB97M-V": 1.26, "PBE0-D3(BJ)": 1.21, "r²SCAN-D4": 0.98, "B2GP-PLYP-D3(BJ)": 1.4}, {"member": "e⁻ + Sn(NMe2)4 → Sn(NMe2)3⁻ + NMe2", "ωB97M-V": 0.12, "PBE0-D3(BJ)": 0.05, "r²SCAN-D4": -0.19, "B2GP-PLYP-D3(BJ)": 0.18}], "agreement": {"margin": 0.05, "all methods": {"on_each_member's_sign": {"agree": 9, "disagree": 1}, "on_each_pair's_order": {"agree": 38, "disagree": 3, "too_close_to_tell": 4}}, "PBE0-D3(BJ) against ωB97M-V": {"on_each_member's_sign": {"agree": 9, "disagree": 0, "too_close_to_tell": 1}, "on_each_pair's_order": {"agree": 43, "disagree": 0, "too_close_to_tell": 2}, "mean_difference": -0.09, "mean_absolute_difference_as_percent_of_the_mean_size": 3.8, "mean_absolute_difference_in_changes_between_members_as_percent_of_their_mean_size": 6.4}, "r²SCAN-D4 against ωB97M-V": {"on_each_member's_sign": {"agree": 9, "disagree": 1}, "on_each_pair's_order": {"agree": 41, "disagree": 2, "too_close_to_tell": 2}, "mean_difference": -0.161, "mean_absolute_difference_as_percent_of_the_mean_size": 9.4, "mean_absolute_difference_in_changes_between_members_as_percent_of_their_mean_size": 15.6}, "B2GP-PLYP-D3(BJ) against ωB97M-V": {"on_each_member's_sign": {"agree": 10, "disagree": 0}, "on_each_pair's_order": {"agree": 40, "disagree": 2, "too_close_to_tell": 3}, "mean_difference": 0.228, "mean_absolute_difference_as_percent_of_the_mean_size": 9.0, "mean_absolute_difference_in_changes_between_members_as_percent_of_their_mean_size": 20.4}}}]}